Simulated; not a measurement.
{"formula": "As2O5", "space_group": "P4_12_12", "property": "point defect", "of": {"defect": "Cl on O's site", "site": ["O", "8b", 0.1554, 0.264, 0.7692]}, "method": {"name": "r²SCAN supercell at one k-point, searched from several starting structures in PBEsol, corrected for its size, and set against HSE06's band edges", "program": "VASP 6.6.1, with our DFT code for the band edges and the permittivity, and pydefect 0.10.1 for the correction"}, "notes": ["The remaining notes are on the crystal's structure and ground state.", "A measured crystal that otherwise matches it is reported with a distortion to a lower symmetry, which the calculated one lacks.", "The gap in r²SCAN is typically 20 to 30% too narrow, by our tests."], "caution": "Some of these results are doubtful; see the notes after them.", "values": {"host_band_gap_eV": 3.69, "stable_charges": null, "transition_levels": [{"charges": "+1/0", "above_valence_band_eV": null, "below_conduction_band_eV": null}, {"charges": "0/-1", "above_valence_band_eV": null, "below_conduction_band_eV": null}], "formation_energy_with_fermi_level_at_valence_band_top_eV": {"+1": 0.1, "0": null, "-1": 6.43}, "formation_energy_with_fermi_level_in_mid_gap_eV": null, "growth_for_these_energies": {"chemical_potentials_from_elements_at_0_K_eV": {"Cl": -1.2, "O": -1.03}, "in_equilibrium_with": ["Cl₂ gas at 1000 K and 1 bar", "solid AsO₂ from the Materials Project"]}, "unpaired_electrons": {"+1": 0, "0": 1, "-1": 0}}, "structure": {"cell": {"a": 8.609, "c": 4.634}, "sites": [["As", "4a", 0.0978, 0.0978, 0], ["As", "4a", 0.7159, 0.7159, 0], ["O", "4a", 0.4444, 0.4444, 0], ["O", "8b", 0.0244, 0.7552, 0.6742], ["O", "8b", 0.1554, 0.264, 0.7692]], "relaxed_in": "r²SCAN", "starting_structure": "a measured one from the Crystallography Open Database"}, "ground_state": {"method": "r²SCAN", "program": "our DFT code", "energy_above_hull_meV_per_atom": 0, "magnetic_order": "none"}, "notes_on_the_results": {"notes": ["Charges from +1 to −1 were calculated, in a supercell of 84 atoms whose images lie 9.8 Å apart. There, at one mean-value k-point, away from Γ, VASP relaxed 13 defect structures with PBEsol, and then, with r²SCAN, the best at each charge that the defect held. A relaxation stops, often at its first step in the second functional, once it is predicted to gain under 4 meV more in the first or 8 meV in the second, and that gain is counted. One that runs out of steps may have up to 50 meV left. The size correction (after Kumagai and Oba) uses a static permittivity of 8.1 to 10.7 by axis. Of three sites it is on the one that is lowest at a charge of +1, by 0.12 and 0.26 eV in PBEsol. Its other charges were started only there, and on another site its levels may differ.", "Aligned by the mean electrostatic potential, HSE06's valence-band top lies 0.91 eV below r²SCAN's, and its conduction-band bottom 0.38 eV above r²SCAN's, whose gap is 2.39 eV with the supercell's settings. Unless it is said below, a deep level stays put while those edges move, so its depth changes by that edge's shift.", "The charges' crossing (+1/−1) lies 3.17 eV above the valence-band top.", "At a charge of +1, it has 2 As at 2.12 to 2.51 Å and 2 O at 2.53 to 2.56 Å, where O had 2 As at 1.68 to 1.85 Å and 2 O at 2.44 to 2.57 Å, and lies 0.6 Å off the site. At a charge of −1, it has 2 As at 2.37 to 2.44 Å and 3 O at 2.58 to 2.74 Å, where O had 2 As at 1.68 to 1.85 Å and 3 O at 2.44 to 2.57 Å, and lies 0.9 Å off the site, and one O atom has moved 0.8 Å away from the defect's site. At a charge of 0 the defect has the localised electron. 28% of its orbital is on one Cl, with 28% on one As and 28% in all on two O nearby. The Cl's 2 bonds to As, of 2.12 to 2.51 Å, change by between −0.02 and +0.23 Å. The angle between those two bonds closes from 109° to 92°.", "By these energies the crystal can't form from O₂ at 1000 K and 1 bar (−1.10 eV for O), so the growth that needs the least of that gas is taken, whether or not it is the best.", "The following capture's numbers are only for information, and aren't settled, since the energy of one of its two charges isn't. At a charge of 0 the defect can capture a hole from the valence-band top, which frees 2.76 eV. The atoms then move, by 4.4 amu^½ Å in mass-weighted distance, and give 1.66 eV to phonons, so the emission peaks at 1.11 eV. Of that relaxation, 0.35 eV is the correction for the cell's size, mostly for the ions' polarisation beyond it. The motion and its forces are only those within the cell. By the forces that set off that motion, the phonons' mean energy is 48 meV, and so the Huang–Rhys factor is 34. That makes the band 0.67 eV wide at half its height in the cold, and 0.78 eV at 300 K. The two states' parabolas cross 0.18 eV up, which is the classical barrier to capture without light. Any error in HSE06's gap passes into these energies.", "At a charge of 0 the electron is loosely trapped. In our tests such ones came out up to 1.1 eV deeper than in HSE06, so that charge's energy and levels aren't settled. That charge may be the lowest in mid-gap, so the energy there isn't settled.", "These numbers aren't settled, and are only for information. The charges that came out stable are +1, 0 and −1. With the Fermi level at the valence-band top, the formation energy came out at 2.86 eV at a charge of 0. A localised carrier's energy is from an orbital of the distorted cell without it, and moves with its band edge from r²SCAN to HSE06. Counted from the valence-band top, the runs put the level (+1/0) at 2.76 eV and the level (0/−1) at 3.57 eV. In mid-gap the formation energy came out at 1.94 eV.", "Only the nearest neighbours are listed, so longer bonds may be left out. HSE06 often makes so wide a gap too narrow, by a few tenths of an eV or, in the widest, by over 2 eV, so levels may lie further from one edge or both than is given, and one just inside the true gap may be missed. The edges' error also passes into the formation energies of charged states, and of those with a shallow or localised carrier."], "on_the_method": {"known_error": "Twenty donors' levels were 0.15 eV from measured ones on average, but the seven deeper than 0.1 eV were 0.4 off and the worst 1.4; formation energies were 0.5 eV off for Schottky and Frenkel pairs, nearly all in halides, and a like calculation of neutral oxygen vacancies was 0.8 eV off."}}, "run_times": {"this_property": ["Our DFT code, r²SCAN single point (28 atoms, 24 k-points): 13 s on 4 vCPUs (AMD EPYC).", "Our DFT code, HSE06 single point (28 atoms, 45 k-points): 75 s on 16 vCPUs (AMD EPYC).", "Our DFT code, r²SCAN single point with band energies (28 atoms, 64 k-points, bands at 4 k-points): 26 s on 4 vCPUs (AMD EPYC).", "Our DFT code, r²SCAN DFPT Γ-point phonons, permittivity and Born charges with their ground state (28 atoms, 54 k-points, further k-points of its own for the field's response): 1.9 min on 16 vCPUs (AMD EPYC).", "pydefect, finite-size charge corrections, 16 runs: 2 to 4 s each on 4 vCPUs (AMD EPYC), summing to 40 s.", "Its runs, timed or not, include those on the perfect crystal, and any on an element, but not those behind its hull of competing phases."]}}